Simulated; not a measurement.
{"material": "Cd(0001) on Ni₂B(112) (CuAl₂ structure)", "family": "metal films on borides", "design": {"metal": "Cd(0001)", "substrate": "Ni2B(112)"}, "interface": "Cd(0001) on Ni₂B(112) (CuAl₂ structure)", "metal_structure": "hcp", "model": "A clean film on a clean face, at 0 K. It is strained to a common cell with at least six of its atoms to a layer, and never to a smaller one or a multiple of that, even where the two lattices match, so it usually meets the face at many different sites. The work of adhesion is the work to part them, or twice the metal's surface energy if that is less. The contact angle follows from it by the Young–Dupré equation.", "method": "r²SCAN+rVV10 with PAW at 450 eV, in the DFT code. The learned potential PET-MAD searched for the face's reconstruction and the film's placing, and DFT relaxed the lowest that it found, with the ceramic's lower half held and the film's outer layers rigid. There is no dipole correction. Each material's crystal and surface energy, and an insulator's band edges, were calculated once beforehand, and aren't among this design's timed runs.", "check_against_measurements": {"summary": "The work of adhesion was compared with published wetting, mostly read at second hand (Samsonov 1973, Passerone 2006 and 2007, and others). Nearly all is of liquid drops, whose works were divided by 0.78, the median ratio of the liquids' measured tensions to the calculated surface energies. On 18 pairs, changes were 1.21 J/m² off, against 1.36 for predicting none. All 18 were calculated to wet fully, though 13 were measured at over 90°, perhaps on oxidised faces. Each value is then twice the metal's surface energy, whatever the substrate. With one disputed pair, Cu on TiB₂, the method is no better than predicting no change. The height is unchecked. Those pairs are all on TiB₂, ZrB₂ and HfB₂, so the other borides are unchecked, as are films of Sb, Bi and compounds.", "properties": {"work of adhesion": {"bar": "missed, with an error in a change of 1.21 J/m² where at most 0.45 was allowed, and 55% of signs right where 80% were needed", "least_change_taken_as_resolved": "1.3 J/m²"}}}, "known_limit": "The work to part is the strained film's, while the metal's surface energy is the unstrained one. The contact angle, the cap on the work of adhesion and any interface energy therefore mix the two, and may be biased where the strain changes the film's area by over 5%, as it does in this cell. The size of that bias wasn't calculated.", "work_of_adhesion_J_per_m2": 0.92, "work_to_part_J_per_m2": 2.41, "work_to_part_before_sides_relax_J_per_m2": 2.63, "work_to_part_by_PET_MAD_J_per_m2": 1.94, "given_back_as_sides_relax_J_per_m2": {"film": 0.13, "ceramic": 0.09}, "contact_angle_degrees": 0, "metal_surface_energy_J_per_m2": 0.46, "ceramic_surface_energy_mean_of_both_faces_J_per_m2": 2.88, "first_layer_above_highest_ceramic_atom_angstrom": 1.71, "first_layer_to_nearest_ceramic_atom": {"Cd–Ni": {"least_angstrom": 2.55, "mean_angstrom": 2.64, "film_atoms": 7, "film_atoms_near_the_least": 7, "near_means_within_angstrom": 0.35}, "Cd–B": {"least_angstrom": 2.42, "mean_angstrom": 2.81, "film_atoms": 7, "film_atoms_near_the_least": 2, "near_means_within_angstrom": 0.35}}, "in_the_top_angstrom_of_a_cell_of_the_bare_face": "3 Ni and 2 B", "area_angstrom2": 56.5, "film_principal_strains": [0.0345, 0.0226], "angle_as_laid_between_film_shortest_in_plane_bond_and_face_shortest_repeat_degrees": 18.9, "k_mesh": [4, 4, 1], "crystals": ["Ni₂B is indexed in I4/mcm, with a = 4.919 Å, c = 4.199 Å, as DFT relaxed it. It started from the Crystallography Open Database's entry 1511265, which PET-MAD relaxed first."], "structure_relaxed_by_PET_MAD": {"cell_angstrom": [[-6.957, 4.063, 0.0], [-6.957, -4.063, 0.0], [0.0, 0.0, 29.103]], "elements": ["Ni", "Ni", "Ni", "Ni", "B", "B", "Ni", "Ni", "B", "B", "Ni", "Ni", "Ni", "Ni", "Ni", "Ni", "Ni", "Ni", "B", "B", "B", "B", "Ni", "Ni", "Ni", "Ni", "Ni", "Ni", "Ni", "Ni", "B", "B", "B", "B", "Ni", "Ni", "Ni", "Ni", "Ni", "Ni", "Ni", "Ni", "B", "B", "B", "B", "Ni", "Ni", "Ni", "Ni", "Ni", "Ni", "B", "B", "Ni", "Ni", "B", "B", "Ni", "Ni", "Cd", "Cd", "Cd", "Cd", "Cd", "Cd", "Cd", "Cd", "Cd", "Cd", "Cd", "Cd", "Cd", "Cd", "Cd", "Cd", "Cd", "Cd", "Cd", "Cd", "Cd", "Cd", "Cd", "Cd", "Cd", "Cd", "Cd", "Cd"], "positions_angstrom": [[-1.74, 0.686, 5.5], [-8.696, 0.686, 5.5], [-10.957, -0.437, 6.013], [-4.0, -0.437, 6.013], [-3.392, 1.641, 6.047], [-10.349, 1.641, 6.047], [-6.436, 3.626, 6.013], [-6.436, -0.437, 6.013], [-7.044, -2.422, 6.047], [-7.044, 1.641, 6.047], [-8.696, -1.335, 6.594], [-8.696, 2.728, 6.594], [-5.218, 1.639, 6.922], [-5.218, -2.424, 6.922], [-7.523, -3.39, 7.808], [-7.523, 0.673, 7.808], [-2.913, 0.673, 7.808], [-9.87, 0.673, 7.808], [-6.936, -1.365, 7.744], [-6.936, 2.698, 7.744], [-10.457, -1.364, 7.745], [-3.5, -1.364, 7.745], [-12.174, -0.339, 8.351], [-5.218, -0.339, 8.351], [-8.696, -1.292, 8.962], [-8.696, 2.77, 8.962], [-4.044, 1.766, 9.569], [-4.044, -2.297, 9.569], [-6.39, 1.766, 9.569], [-6.39, -2.297, 9.569], [-10.435, -0.265, 9.569], [-3.478, -0.265, 9.569], [-6.956, -0.265, 9.569], [-6.956, 3.798, 9.569], [-1.74, 0.761, 10.17], [-8.7, 0.763, 10.168], [-12.173, -0.182, 10.797], [-5.215, -0.2, 10.794], [-7.529, -1.214, 11.346], [-7.53, 2.877, 11.345], [-9.867, -1.184, 11.345], [-2.921, -1.204, 11.367], [-6.926, -3.226, 11.434], [-6.942, 0.84, 11.391], [-3.5, 0.836, 11.416], [-10.464, 0.836, 11.439], [-5.211, 1.885, 12.16], [-5.207, -2.194, 12.222], [-1.733, 0.78, 12.558], [-8.698, 0.785, 12.556], [-10.927, -0.131, 13.25], [-4.011, -0.092, 13.218], [-3.375, 1.894, 13.038], [-10.358, 1.9, 13.112], [-13.402, -0.128, 13.235], [-6.416, -0.096, 13.151], [-7.022, -2.158, 13.089], [-7.046, 1.891, 13.033], [-8.652, -1.27, 13.78], [-8.714, 2.792, 13.786], [-6.707, 2.218, 15.445], [-10.555, 3.23, 15.719], [-12.153, 0.754, 15.432], [-13.51, 3.364, 15.65], [-15.084, 0.786, 15.406], [-16.166, 4.687, 15.426], [-10.789, 6.144, 15.419], [-13.865, 0.134, 18.141], [-9.875, 4.855, 18.155], [-11.957, 2.465, 18.204], [-12.844, 5.378, 18.114], [-14.94, 3.092, 18.204], [-8.898, 1.956, 18.124], [-17.841, 3.675, 18.13], [-7.281, 2.489, 20.818], [-10.262, 3.069, 20.818], [-12.25, 0.748, 20.818], [-13.244, 3.65, 20.818], [-15.231, 1.328, 20.818], [-16.225, 4.23, 20.818], [-11.256, 5.971, 20.818], [-13.906, 0.167, 23.603], [-9.931, 4.81, 23.603], [-11.919, 2.489, 23.603], [-12.912, 5.391, 23.603], [-14.9, 3.069, 23.603], [-8.937, 1.908, 23.603], [-17.881, 3.65, 23.603]]}, "structure_relaxed_by_DFT": {"cell_angstrom": [[-6.957, 4.063, 0.0], [-6.957, -4.063, 0.0], [0.0, 0.0, 29.103]], "elements": ["Ni", "Ni", "Ni", "Ni", "B", "B", "Ni", "Ni", "B", "B", "Ni", "Ni", "Ni", "Ni", "Ni", "Ni", "Ni", "Ni", "B", "B", "B", "B", "Ni", "Ni", "Ni", "Ni", "Ni", "Ni", "Ni", "Ni", "B", "B", "B", "B", "Ni", "Ni", "Ni", "Ni", "Ni", "Ni", "Ni", "Ni", "B", "B", "B", "B", "Ni", "Ni", "Ni", "Ni", "Ni", "Ni", "B", "B", "Ni", "Ni", "B", "B", "Ni", "Ni", "Cd", "Cd", "Cd", "Cd", "Cd", "Cd", "Cd", "Cd", "Cd", "Cd", "Cd", "Cd", "Cd", "Cd", "Cd", "Cd", "Cd", "Cd", "Cd", "Cd", "Cd", "Cd", "Cd", "Cd", "Cd", "Cd", "Cd", "Cd"], "positions_angstrom": [[-1.74, 0.686, 5.5], [-8.696, 0.686, 5.5], [-10.957, -0.437, 6.013], [-4.0, -0.437, 6.013], [-3.392, 1.641, 6.047], [-10.349, 1.641, 6.047], [-6.436, 3.626, 6.013], [-6.436, -0.437, 6.013], [-7.044, -2.422, 6.047], [-7.044, 1.641, 6.047], [-8.696, -1.335, 6.594], [-8.696, 2.728, 6.594], [-5.218, 1.639, 6.922], [-5.218, -2.424, 6.922], [-7.523, -3.39, 7.808], [-7.523, 0.673, 7.808], [-2.913, 0.673, 7.808], [-9.87, 0.673, 7.808], [-6.936, -1.365, 7.744], [-6.936, 2.698, 7.744], [-10.457, -1.364, 7.745], [-3.5, -1.364, 7.745], [-12.174, -0.339, 8.351], [-5.218, -0.339, 8.351], [-8.696, -1.292, 8.962], [-8.696, 2.77, 8.962], [-4.044, 1.766, 9.569], [-4.044, -2.297, 9.569], [-6.39, 1.766, 9.569], [-6.39, -2.297, 9.569], [-10.435, -0.265, 9.569], [-3.478, -0.265, 9.569], [-6.956, -0.265, 9.569], [-6.956, 3.798, 9.569], [-1.743, 0.757, 10.165], [-8.698, 0.76, 10.164], [-12.174, -0.196, 10.795], [-5.217, -0.214, 10.791], [-7.527, -1.223, 11.337], [-7.529, 2.866, 11.338], [-9.865, -1.192, 11.334], [-2.92, -1.214, 11.357], [-6.935, -3.244, 11.392], [-6.95, 0.824, 11.366], [-3.49, 0.819, 11.383], [-10.455, 0.821, 11.398], [-5.212, 1.869, 12.139], [-5.213, -2.213, 12.194], [-1.728, 0.767, 12.533], [-8.701, 0.775, 12.53], [-10.936, -0.139, 13.234], [-4.014, -0.095, 13.204], [-3.368, 1.875, 12.994], [-10.368, 1.884, 13.077], [-13.402, -0.135, 13.227], [-6.416, -0.1, 13.137], [-7.015, -2.173, 13.062], [-7.05, 1.874, 13.006], [-8.651, -1.288, 13.742], [-8.726, 2.771, 13.762], [-6.76, 2.234, 15.444], [-10.541, 3.193, 15.687], [-12.165, 0.735, 15.424], [-13.485, 3.37, 15.626], [-15.102, 0.79, 15.358], [-16.179, 4.653, 15.376], [-10.842, 6.109, 15.356], [-13.894, 0.152, 18.088], [-9.891, 4.845, 18.077], [-11.951, 2.443, 18.133], [-12.844, 5.384, 18.06], [-14.937, 3.079, 18.156], [-8.899, 1.935, 18.059], [-17.846, 3.661, 18.089], [-7.277, 2.493, 20.704], [-10.258, 3.074, 20.704], [-12.246, 0.752, 20.704], [-13.24, 3.654, 20.704], [-15.228, 1.333, 20.704], [-16.221, 4.235, 20.704], [-11.252, 5.976, 20.704], [-13.902, 0.172, 23.49], [-9.927, 4.815, 23.49], [-11.915, 2.493, 23.49], [-12.909, 5.395, 23.49], [-14.896, 3.074, 23.49], [-8.934, 1.913, 23.49], [-17.878, 3.654, 23.49]]}, "work_of_adhesion_is_capped": "The calculated work to part is larger than the metal's own work of cohesion, so the work of adhesion is the latter. The work to part is the interface's, and a margin of under about 0.1 J/m² doesn't settle which would break first.", "run_times": ["search of a film's placings with PET-MAD (88 atoms): 49 s on 16 vCPUs (AMD EPYC).", "r²SCAN+rVV10 relaxation of a slab, 5 runs (28 to 88 atoms): 71 to 498 s each on 16 vCPUs (Intel Xeon)."]}